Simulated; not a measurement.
{"subject": "A step of wet etching: the Si–N bond of Si(NH₂)₃–NHSiF₃, attacked in water by H₃PO₄, with 3 further water molecules", "context": "The cluster is a free molecule that stands for one site of silicon nitride, with no lattice to hold it. The etchant is met in hot phosphoric acid. Clusters and etchants are crossed systematically, so this needn't be a workable etch, and one step's rate isn't a film's etch rate.", "cluster_smiles": "N[Si:1](N)(N)[NH:2][Si](F)(F)F", "etchant_smiles": "[OH:3]P(O)(O)=O", "numbered_atoms": "1 is the centre, 2 leaves it, and 3 or an atom like it attacks. Protons on N, O, S and halogens are free to move, so the names are of the starting forms.", "total_charge": 0, "method": {"search": "A learned potential (OrbMol-v2), with a correction for the solvent that we fitted to DFT, searched at random for the complexes, intermediates and saddles, with protons passing directly or by way of the other molecules. It kept only paths on which the named etchant breaks the named bond, though a water may bind the centre too, and which leave the cluster's other bonds whole. So an attack by another of the molecules, on another bond or on a capping group may be faster. Most of that search ran on a quicker network that we taught to copy the potential, which then refined the lowest. All structures are closed shells, so no path by way of radicals, or of the solid's own electrons and holes, was searched.", "structures_and_vibrations": "B3LYP-D4 in PySCF, in a C-PCM continuum of water with SMD's radii (but at least 2 Å for metals), then converged the lowest candidates, followed each saddle downhill to both its ends by relaxations in short steps, and gave the vibrations, by differences of its forces. Its basis is def2-SVP on H to F, and def2-TZVP on heavier atoms without the main groups' f functions, with diffuse functions on N, chalcogens and halogens. Every structure, vibration and energy here is from DFT or beyond. ", "energies": "Final energies are single points by PySCF, in the def2-TZVPD basis with density fitting, in SMD's continuum of water at 25 °C, with SMD18's radii for Br and I and at least 2 Å for each metal. Elements past Kr have def2's scalar-relativistic core potentials, and there is no other relativity, no spin–orbit coupling and no counterpoise correction. The second continuum is C-PCM, with 1.2 times the van der Waals radii (1.32 Å for H, and at least 2.4 Å for metals) and no surface tensions. The values in a vacuum are on the same structures. There most ions with two or more negative charges don't bind their last electrons, which only the basis holds in. CCSD(T) is a composite estimate of its basis limit in a vacuum, with ωB97M-V's solvation energy added: Hartree–Fock in quadruple zeta, MP2's correlation extrapolated from triple and quadruple zeta (both by PySCF), and Psi4's DLPNO-CCSD(T) less its local MP2 in triple zeta, with its normal cut-offs, but for a tight one on pairs and looser ones on triples. The bases are jun-cc-pV(n+d)Z for H, B to F and Al to Cl, cc-pwCVnZ for the d block, and aug-cc-pwCVnZ less its highest diffuse shell for the heavier p block, with core potentials from Cu on. The d block's outer cores and the heavier p block's d shells are correlated, and other cores are frozen. On 14 small reactions of ours, the local approximation was 0.014 eV (0.6% of their mean size) from canonical CCSD(T) on average, and at most 0.04 eV (3%), and bound every complex a little too weakly.", "charges_and_bond_orders": "Charges, Wiberg's bond orders (both in intrinsic atomic orbitals) and frontier levels are ωB97M-V's in SMD. Atoms are numbered by their lines in that point's own structure, and angles are in degrees.", "free_energies": "A free energy adds to each method's energy the zero-point and thermal terms of a rigid rotor and harmonic oscillator, with Grimme's free-rotor entropy for soft modes, at 1 mol/L. Each state is the lowest arrangement that was found for it, with no symmetry number or entropy of conformers, so values are for one bond. Changes of conformer and of hydrogen bonds, the moves of protons away from an intermediate's centre or within the reactants' and products' complexes, and a metal's uptake of water are all taken to be fast.", "barriers_and_rates": "The barrier is the largest rise in free energy along the path, from the separate reactants, their complex, or any intermediate that is reached before that rise's top. B3LYP-D4, with estimated thermal terms, judges which minima off the path are so reached. But where such a minimum seemed deep enough to raise the barrier, and its way in lay within about 30 kJ/mol of that top, ωB97M-V at 25 °C settles it for all methods. Every method's barrier is along the path that is lowest by ωB97M-V, which needn't be its own lowest. Rates are Eyring's, with no tunnelling or recrossing. The continuum is that of pure water at 25 °C at every temperature, which is a rough stand-in for a hot or concentrated bath, and its own entropy is counted in the energy. Bringing molecules together costs a gas's entropy here, so a barrier from the separate reactants probably grows too fast with temperature, by roughly 15 kJ/mol in 100 K, and these rates give no reliable activation energy."}, "known_errors": "These calculations missed their check against measurements, in every method. On 31 measured rates of molecules in water, ωB97M-V's barriers are 13 kJ/mol (17%) off on average, which is over a hundredfold in rate. It orders 49 of 53 clearly different pairs of molecules' rates rightly, but its differences are about as far off as the measured ones are large. Against 19 etch rates of Si, Ge and their compounds, each taken as one site's barrier, it's 27 kJ/mol (30%) off, and orders only 16 of 21 clear pairs rightly, so it doesn't predict selectivities. Its 22 activation energies are 30 kJ/mol (51%) too low on average. No molecule tested an oxidation, fluoride's attack on Si, or any bond of Si or Ge but Si–O, and nothing tested HfO₂, ZrO₂, a low-k film or any III–V compound but AlN. For Si–N bonds, ωB97M-V's barriers are 38 kJ/mol (40%) too low on average against six etch rates of silicon nitride, and they wrongly make it faster than silica in dilute HF. In our own tests, three new searches in place of the one, with an earlier and less thorough way of following them up, moved 102 barriers by 4 kJ/mol (6%) on average, 13 of them by over 10, and by at most 26. Converging and vibrating the structures again in a triple-zeta basis on every atom moved 21 smaller cases' barriers by 1.2 kJ/mol (1.4%) on average, and by at most 4. The forces leave out the grid's response. Adding it, on a finer grid, moved 34 structures' free energies by 0.3 kJ/mol on average (0.4% of a typical barrier), and by at most 3.", "separate_reactants": {"about": "The zero of every level is the cluster alone at 1 mol/L, and the etchant together with its waters at 1 mol/L, each in the continuum.", "cluster": {"centre": "Si2", "centre's_charge": 1.75, "centre's_neighbours": [{"atoms": "Si2–N5", "group": "NH(Si), which leaves", "length_ang": 1.757, "bond_order": 0.67, "charge": -1.23, "hydrogen_bonds_accepted": 0}, {"atoms": "Si2–N1", "group": "NH₂", "length_ang": 1.707, "bond_order": 0.84, "charge": -1.05, "hydrogen_bonds_accepted": 0, "angle_from_the_leaving_atom": 119}, {"atoms": "Si2–N3", "group": "NH₂", "length_ang": 1.72, "bond_order": 0.79, "charge": -1.05, "hydrogen_bonds_accepted": 0, "angle_from_the_leaving_atom": 101}, {"atoms": "Si2–N4", "group": "NH₂", "length_ang": 1.71, "bond_order": 0.83, "charge": -1.05, "hydrogen_bonds_accepted": 0, "angle_from_the_leaving_atom": 103}], "highest_filled_eV": -9.478, "lowest_empty_eV": 0.656}, "etchant_with_its_waters": {"molecules": "H₃PO₄ + 3 H₂O", "highest_filled_eV": -11.023, "imaginary_modes_counted_as_real_per_cm": ["14i"]}}, "mechanism": "associative: the centre takes a new group, and the bond breaks afterwards", "lowest_path_found": [{"point": "the reactants' complex", "molecules": "Si₂H₈N₄F₃⁺ + H₂PO₄⁻ + 3 H₂O", "free_energy_at_25_C_kJ_per_mol": {"ωB97M-V": -1.3, "PBE0-D3(BJ)": -16.1, "r²SCAN-D4": -15.2, "LC-ωPBE-D3(BJ)": -8.8, "ωB97M-V in C-PCM": 1.8}, "energy_without_thermal_terms_by_ωB97M-V_kJ_per_mol": -72.2, "centre": "Si2", "centre's_charge": 1.79, "centre's_neighbours": [{"atoms": "Si2–N5", "group": "NH(Si), which leaves", "length_ang": 1.714, "bond_order": 0.76, "charge": -1.24, "hydrogen_bonds_accepted": 0}, {"atoms": "Si2–N1", "group": "NH₃", "length_ang": 1.83, "bond_order": 0.57, "charge": -0.81, "hydrogen_bonds_accepted": 0, "angle_from_the_leaving_atom": 102}, {"atoms": "Si2–N3", "group": "NH₂", "length_ang": 1.682, "bond_order": 0.91, "charge": -1.03, "hydrogen_bonds_accepted": 0, "angle_from_the_leaving_atom": 108}, {"atoms": "Si2–N4", "group": "NH₂", "length_ang": 1.709, "bond_order": 0.82, "charge": -1.02, "hydrogen_bonds_accepted": 1, "angle_from_the_leaving_atom": 116}]}, {"point": "saddle 1", "what": "Between the two ends of its descents, Si2–O14 forms.", "unstable_mode_per_cm": "91i", "that_mode_mostly_changes": ["Si2–O14"], "free_energy_at_25_C_kJ_per_mol": {"ωB97M-V": 22.1, "PBE0-D3(BJ)": 20.7, "r²SCAN-D4": 14.6, "LC-ωPBE-D3(BJ)": 19.4, "ωB97M-V in C-PCM": 34.5}, "energy_without_thermal_terms_by_ωB97M-V_kJ_per_mol": -55.6, "centre": "Si2", "centre's_charge": 1.75, "centre's_neighbours": [{"atoms": "Si2–N5", "group": "NH(Si), which leaves", "length_ang": 1.736, "bond_order": 0.73, "charge": -1.21, "hydrogen_bonds_accepted": 0}, {"atoms": "Si2–N1", "group": "NH₂", "length_ang": 1.697, "bond_order": 0.86, "charge": -1.04, "hydrogen_bonds_accepted": 0, "angle_from_the_leaving_atom": 116}, {"atoms": "Si2–N3", "group": "NH₂", "length_ang": 1.714, "bond_order": 0.81, "charge": -1.02, "hydrogen_bonds_accepted": 1, "angle_from_the_leaving_atom": 118}, {"atoms": "Si2–N4", "group": "NH₃", "length_ang": 1.886, "bond_order": 0.53, "charge": -0.77, "hydrogen_bonds_accepted": 0, "angle_from_the_leaving_atom": 98}, {"atoms": "Si2–O14", "group": "OH(P)", "length_ang": 2.368, "bond_order": 0.17, "charge": -0.83, "hydrogen_bonds_accepted": 0, "angle_from_the_leaving_atom": 79}]}, {"point": "intermediate 1", "what": "an adduct", "molecules": "Si₂H₁₀PN₄O₄F₃ + 3 H₂O", "free_energy_at_25_C_kJ_per_mol": {"ωB97M-V": 21.6, "PBE0-D3(BJ)": 18.7, "r²SCAN-D4": 11.1, "LC-ωPBE-D3(BJ)": 16.5, "ωB97M-V in C-PCM": 34.6}, "energy_without_thermal_terms_by_ωB97M-V_kJ_per_mol": -61.6, "centre": "Si2", "centre's_charge": 1.73, "centre's_neighbours": [{"atoms": "Si2–N5", "group": "NH(Si), which leaves", "length_ang": 1.754, "bond_order": 0.69, "charge": -1.21, "hydrogen_bonds_accepted": 0}, {"atoms": "Si2–N1", "group": "NH₂", "length_ang": 1.703, "bond_order": 0.85, "charge": -1.03, "hydrogen_bonds_accepted": 0, "angle_from_the_leaving_atom": 120}, {"atoms": "Si2–N3", "group": "NH₂", "length_ang": 1.726, "bond_order": 0.79, "charge": -1.02, "hydrogen_bonds_accepted": 1, "angle_from_the_leaving_atom": 118}, {"atoms": "Si2–N4", "group": "NH₃", "length_ang": 1.932, "bond_order": 0.49, "charge": -0.77, "hydrogen_bonds_accepted": 0, "angle_from_the_leaving_atom": 93}, {"atoms": "Si2–O14", "group": "OH(P)", "length_ang": 2.053, "bond_order": 0.31, "charge": -0.82, "hydrogen_bonds_accepted": 0, "angle_from_the_leaving_atom": 84}]}, {"point": "saddle 2", "what": "Between the two ends of its descents, H26 moves from O14 to O17, H29 moves from O15 to O10 and H33 moves from O17 to O15.", "unstable_mode_per_cm": "702i", "that_mode_mostly_changes": ["O17–H26", "O14–H26"], "free_energy_at_25_C_kJ_per_mol": {"ωB97M-V": 21.7, "PBE0-D3(BJ)": 14.1, "r²SCAN-D4": 5.0, "LC-ωPBE-D3(BJ)": 13.5, "ωB97M-V in C-PCM": 36.3}, "energy_without_thermal_terms_by_ωB97M-V_kJ_per_mol": -55.0, "centre": "Si2", "centre's_charge": 1.72, "centre's_neighbours": [{"atoms": "Si2–N5", "group": "NH(Si), which leaves", "length_ang": 1.762, "bond_order": 0.68, "charge": -1.21, "hydrogen_bonds_accepted": 0}, {"atoms": "Si2–N1", "group": "NH₂", "length_ang": 1.742, "bond_order": 0.76, "charge": -1.0, "hydrogen_bonds_accepted": 1, "angle_from_the_leaving_atom": 120}, {"atoms": "Si2–N3", "group": "NH₂", "length_ang": 1.698, "bond_order": 0.86, "charge": -1.05, "hydrogen_bonds_accepted": 0, "angle_from_the_leaving_atom": 120}, {"atoms": "Si2–N4", "group": "NH₃", "length_ang": 1.964, "bond_order": 0.46, "charge": -0.77, "hydrogen_bonds_accepted": 0, "angle_from_the_leaving_atom": 91}, {"atoms": "Si2–O14", "group": "OH(P)", "length_ang": 1.953, "bond_order": 0.38, "charge": -0.87, "hydrogen_bonds_accepted": 0, "angle_from_the_leaving_atom": 86}], "other_changing_bonds": [{"atoms": "O14–H26", "length_ang": 1.191, "bond_order": 0.44}, {"atoms": "O15–H33", "length_ang": 1.581, "bond_order": 0.17}, {"atoms": "O17–H26", "length_ang": 1.241, "bond_order": 0.39}]}, {"point": "intermediate 2", "what": "an adduct", "molecules": "Si₂H₁₀PN₄O₄F₃ + 3 H₂O", "free_energy_at_25_C_kJ_per_mol": {"ωB97M-V": -40.5, "PBE0-D3(BJ)": -47.1, "r²SCAN-D4": -50.6, "LC-ωPBE-D3(BJ)": -48.8, "ωB97M-V in C-PCM": -34.6}, "energy_without_thermal_terms_by_ωB97M-V_kJ_per_mol": -127.8, "centre": "Si2", "centre's_charge": 1.73, "centre's_neighbours": [{"atoms": "Si2–N5", "group": "NH(Si), which leaves", "length_ang": 1.757, "bond_order": 0.7, "charge": -1.2, "hydrogen_bonds_accepted": 0}, {"atoms": "Si2–N1", "group": "NH₂", "length_ang": 1.742, "bond_order": 0.76, "charge": -1.0, "hydrogen_bonds_accepted": 1, "angle_from_the_leaving_atom": 119}, {"atoms": "Si2–N3", "group": "NH₂", "length_ang": 1.747, "bond_order": 0.76, "charge": -1.0, "hydrogen_bonds_accepted": 1, "angle_from_the_leaving_atom": 121}, {"atoms": "Si2–N4", "group": "NH₃", "length_ang": 1.992, "bond_order": 0.43, "charge": -0.77, "hydrogen_bonds_accepted": 0, "angle_from_the_leaving_atom": 89}, {"atoms": "Si2–O14", "group": "O(P)", "length_ang": 1.802, "bond_order": 0.48, "charge": -0.97, "hydrogen_bonds_accepted": 0, "angle_from_the_leaving_atom": 86}]}, {"point": "saddle 3", "what": "Between the two ends of its descents, H27 moves from O17 to N5.", "unstable_mode_per_cm": "477i", "that_mode_mostly_changes": ["N5–H27", "O17–H27"], "free_energy_at_25_C_kJ_per_mol": {"ωB97M-V": 22.1, "PBE0-D3(BJ)": 8.9, "r²SCAN-D4": 0.9, "LC-ωPBE-D3(BJ)": 12.1, "ωB97M-V in C-PCM": 43.7}, "energy_without_thermal_terms_by_ωB97M-V_kJ_per_mol": -65.5, "centre": "Si2", "centre's_charge": 1.72, "centre's_neighbours": [{"atoms": "Si2–N5", "group": "NH(Si), which leaves", "length_ang": 1.919, "bond_order": 0.49, "charge": -1.13, "hydrogen_bonds_accepted": 1}, {"atoms": "Si2–N1", "group": "NH₃", "length_ang": 1.99, "bond_order": 0.43, "charge": -0.76, "hydrogen_bonds_accepted": 0, "angle_from_the_leaving_atom": 176}, {"atoms": "Si2–N3", "group": "NH₂", "length_ang": 1.713, "bond_order": 0.85, "charge": -1.03, "hydrogen_bonds_accepted": 0, "angle_from_the_leaving_atom": 93}, {"atoms": "Si2–N4", "group": "NH₂", "length_ang": 1.745, "bond_order": 0.76, "charge": -1.0, "hydrogen_bonds_accepted": 1, "angle_from_the_leaving_atom": 94}, {"atoms": "Si2–O14", "group": "O(P)", "length_ang": 1.692, "bond_order": 0.61, "charge": -0.99, "hydrogen_bonds_accepted": 0, "angle_from_the_leaving_atom": 86}], "other_changing_bonds": [{"atoms": "N5–H27", "length_ang": 1.418, "bond_order": 0.32}, {"atoms": "O17–H27", "length_ang": 1.132, "bond_order": 0.51}]}, {"point": "intermediate 3", "what": "an adduct", "molecules": "Si₂H₁₀PN₄O₄F₃ + 3 H₂O", "free_energy_at_25_C_kJ_per_mol": {"ωB97M-V": -8.8, "PBE0-D3(BJ)": -13.5, "r²SCAN-D4": -19.9, "LC-ωPBE-D3(BJ)": -14.6, "ωB97M-V in C-PCM": 7.1}, "energy_without_thermal_terms_by_ωB97M-V_kJ_per_mol": -98.9, "centre": "Si2", "centre's_charge": 1.73, "centre's_neighbours": [{"atoms": "Si2–N5", "group": "NH₂(Si), which leaves", "length_ang": 2.043, "bond_order": 0.38, "charge": -0.99, "hydrogen_bonds_accepted": 0}, {"atoms": "Si2–N1", "group": "NH₃", "length_ang": 1.939, "bond_order": 0.48, "charge": -0.76, "hydrogen_bonds_accepted": 0, "angle_from_the_leaving_atom": 176}, {"atoms": "Si2–N3", "group": "NH₂", "length_ang": 1.704, "bond_order": 0.86, "charge": -1.03, "hydrogen_bonds_accepted": 0, "angle_from_the_leaving_atom": 89}, {"atoms": "Si2–N4", "group": "NH₂", "length_ang": 1.734, "bond_order": 0.78, "charge": -1.01, "hydrogen_bonds_accepted": 1, "angle_from_the_leaving_atom": 91}, {"atoms": "Si2–O14", "group": "O(P)", "length_ang": 1.68, "bond_order": 0.63, "charge": -0.99, "hydrogen_bonds_accepted": 0, "angle_from_the_leaving_atom": 83}]}, {"point": "saddle 4", "what": "Between the two ends of its descents, Si2–N5 breaks.", "unstable_mode_per_cm": "93i", "that_mode_mostly_changes": ["Si2–N5"], "free_energy_at_25_C_kJ_per_mol": {"ωB97M-V": -5.4, "PBE0-D3(BJ)": -10.3, "r²SCAN-D4": -14.6, "LC-ωPBE-D3(BJ)": -8.5, "ωB97M-V in C-PCM": 2.7}, "energy_without_thermal_terms_by_ωB97M-V_kJ_per_mol": -88.9, "centre": "Si2", "centre's_charge": 1.78, "centre's_neighbours": [{"atoms": "Si2–N5", "group": "NH₂(Si), which leaves", "length_ang": 2.486, "bond_order": 0.17, "charge": -1.03, "hydrogen_bonds_accepted": 0}, {"atoms": "Si2–N1", "group": "NH₃", "length_ang": 1.87, "bond_order": 0.55, "charge": -0.78, "hydrogen_bonds_accepted": 0, "angle_from_the_leaving_atom": 176}, {"atoms": "Si2–N3", "group": "NH₂", "length_ang": 1.697, "bond_order": 0.86, "charge": -1.03, "hydrogen_bonds_accepted": 0, "angle_from_the_leaving_atom": 84}, {"atoms": "Si2–N4", "group": "NH₂", "length_ang": 1.721, "bond_order": 0.81, "charge": -1.01, "hydrogen_bonds_accepted": 1, "angle_from_the_leaving_atom": 82}, {"atoms": "Si2–O14", "group": "O(P)", "length_ang": 1.638, "bond_order": 0.69, "charge": -0.98, "hydrogen_bonds_accepted": 0, "angle_from_the_leaving_atom": 80}]}, {"point": "the products' complex", "molecules": "SiH₈PN₃O₄ + SiH₂NF₃ + 3 H₂O", "free_energy_at_25_C_kJ_per_mol": {"ωB97M-V": -55.7, "PBE0-D3(BJ)": -56.5, "r²SCAN-D4": -63.5, "LC-ωPBE-D3(BJ)": -60.9, "ωB97M-V in C-PCM": -46.9}, "energy_without_thermal_terms_by_ωB97M-V_kJ_per_mol": -135.1, "centre": "Si2", "centre's_charge": 1.78, "centre's_neighbours": [{"atoms": "Si2–N5", "group": "NH₂(Si), which leaves", "length_ang": 4.34, "bond_order": 0, "charge": -1.07, "hydrogen_bonds_accepted": 0}, {"atoms": "Si2–N1", "group": "NH₃", "length_ang": 1.854, "bond_order": 0.54, "charge": -0.79, "hydrogen_bonds_accepted": 0}, {"atoms": "Si2–N3", "group": "NH₂", "length_ang": 1.687, "bond_order": 0.9, "charge": -1.02, "hydrogen_bonds_accepted": 0}, {"atoms": "Si2–N4", "group": "NH₃", "length_ang": 1.904, "bond_order": 0.49, "charge": -0.78, "hydrogen_bonds_accepted": 0}, {"atoms": "Si2–O12", "group": "O(P)", "length_ang": 1.714, "bond_order": 0.63, "charge": -0.99, "hydrogen_bonds_accepted": 0}, {"atoms": "Si2–O14", "group": "O(P)", "length_ang": 1.798, "bond_order": 0.51, "charge": -1.03, "hydrogen_bonds_accepted": 0}]}], "another_path": {"mechanism": "associative: the centre takes a new group, and the bond breaks afterwards", "points": ["the reactants' complex", {"point": "saddle 5", "what": "Between the two ends of its descents, Si2–O12 forms.", "unstable_mode_per_cm": "99i", "that_mode_mostly_changes": ["Si2–O12"], "free_energy_at_25_C_kJ_per_mol": {"ωB97M-V": 18.9, "PBE0-D3(BJ)": 12.8, "r²SCAN-D4": 12.5, "LC-ωPBE-D3(BJ)": 16.0, "ωB97M-V in C-PCM": 20.6}, "energy_without_thermal_terms_by_ωB97M-V_kJ_per_mol": -60.7, "centre": "Si2", "centre's_charge": 1.75, "centre's_neighbours": [{"atoms": "Si2–N5", "group": "NH(Si), which leaves", "length_ang": 1.766, "bond_order": 0.68, "charge": -1.22, "hydrogen_bonds_accepted": 0}, {"atoms": "Si2–N1", "group": "NH₂", "length_ang": 1.69, "bond_order": 0.89, "charge": -1.03, "hydrogen_bonds_accepted": 0, "angle_from_the_leaving_atom": 102}, {"atoms": "Si2–N3", "group": "NH₃", "length_ang": 1.849, "bond_order": 0.55, "charge": -0.78, "hydrogen_bonds_accepted": 0, "angle_from_the_leaving_atom": 98}, {"atoms": "Si2–N4", "group": "NH₂", "length_ang": 1.72, "bond_order": 0.81, "charge": -1.0, "hydrogen_bonds_accepted": 1, "angle_from_the_leaving_atom": 100}, {"atoms": "Si2–O12", "group": "O(P)", "length_ang": 2.399, "bond_order": 0.18, "charge": -1.05, "hydrogen_bonds_accepted": 0, "angle_from_the_leaving_atom": 177}]}, "intermediate 2", "saddle 3", "intermediate 3", "saddle 4", "the products' complex"]}, "other_minima": [{"point": "intermediate 4", "what": "an adduct", "molecules": "Si₂H₁₂PN₄O₅F₃ + 2 H₂O", "free_energy_at_25_C_kJ_per_mol": {"ωB97M-V": -106.2, "PBE0-D3(BJ)": -107.8, "r²SCAN-D4": -113.6, "LC-ωPBE-D3(BJ)": -118.3, "ωB97M-V in C-PCM": -97.1}, "energy_without_thermal_terms_by_ωB97M-V_kJ_per_mol": -205.7, "centre": "Si2", "centre's_charge": 1.73, "centre's_neighbours": [{"atoms": "Si2–N5", "group": "NH(Si), which leaves", "length_ang": 1.813, "bond_order": 0.61, "charge": -1.21, "hydrogen_bonds_accepted": 0}, {"atoms": "Si2–N1", "group": "NH₃", "length_ang": 1.954, "bond_order": 0.46, "charge": -0.75, "hydrogen_bonds_accepted": 0, "angle_from_the_leaving_atom": 92}, {"atoms": "Si2–N3", "group": "NH₃", "length_ang": 1.951, "bond_order": 0.47, "charge": -0.76, "hydrogen_bonds_accepted": 0, "angle_from_the_leaving_atom": 92}, {"atoms": "Si2–N4", "group": "NH₃", "length_ang": 1.967, "bond_order": 0.46, "charge": -0.76, "hydrogen_bonds_accepted": 0, "angle_from_the_leaving_atom": 89}, {"atoms": "Si2–O12", "group": "O(P)", "length_ang": 1.767, "bond_order": 0.53, "charge": -0.98, "hydrogen_bonds_accepted": 0, "angle_from_the_leaving_atom": 85}, {"atoms": "Si2–O17", "group": "OH", "length_ang": 1.729, "bond_order": 0.61, "charge": -0.91, "hydrogen_bonds_accepted": 1, "angle_from_the_leaving_atom": 178}]}], "ways_into_side_wells": [{"from": "the reactants' complex", "to": "an adduct", "point": "saddle 6", "what": "Between the two ends of its descents, Si2–O10 forms and H25 moves from O14 to N1.", "unstable_mode_per_cm": "91i", "that_mode_mostly_changes": ["Si2–O10"], "free_energy_at_25_C_kJ_per_mol": {"ωB97M-V": 18.5, "PBE0-D3(BJ)": 16.3, "r²SCAN-D4": 13.3, "LC-ωPBE-D3(BJ)": 12.9, "ωB97M-V in C-PCM": 28.5}, "energy_without_thermal_terms_by_ωB97M-V_kJ_per_mol": -43.9, "centre": "Si2", "centre's_charge": 1.76, "centre's_neighbours": [{"atoms": "Si2–N5", "group": "NH(Si), which leaves", "length_ang": 1.724, "bond_order": 0.75, "charge": -1.22, "hydrogen_bonds_accepted": 0}, {"atoms": "Si2–N1", "group": "NH₂", "length_ang": 1.736, "bond_order": 0.75, "charge": -0.99, "hydrogen_bonds_accepted": 1, "angle_from_the_leaving_atom": 109}, {"atoms": "Si2–N3", "group": "NH₃", "length_ang": 1.878, "bond_order": 0.53, "charge": -0.78, "hydrogen_bonds_accepted": 0, "angle_from_the_leaving_atom": 99}, {"atoms": "Si2–N4", "group": "NH₂", "length_ang": 1.684, "bond_order": 0.91, "charge": -1.03, "hydrogen_bonds_accepted": 0, "angle_from_the_leaving_atom": 126}, {"atoms": "Si2–O10", "group": "O(P)", "length_ang": 2.468, "bond_order": 0.15, "charge": -1.03, "hydrogen_bonds_accepted": 1, "angle_from_the_leaving_atom": 80}], "other_changing_bonds": [{"atoms": "O14–H25", "length_ang": 1.029, "bond_order": 0.66}]}, {"from": "an adduct", "to": "an adduct", "point": "saddle 7", "what": "Between the two ends of its descents, Si2–O12 forms, H18 moves from O17 to N1 and H32 moves from O12 to O17.", "unstable_mode_per_cm": "661i", "that_mode_mostly_changes": ["O17–H32", "O12–H32"], "free_energy_at_25_C_kJ_per_mol": {"ωB97M-V": 0.8, "PBE0-D3(BJ)": -7.8, "r²SCAN-D4": -13.2, "LC-ωPBE-D3(BJ)": -11.3, "ωB97M-V in C-PCM": 13.9}, "energy_without_thermal_terms_by_ωB97M-V_kJ_per_mol": -88.0, "centre": "Si2", "centre's_charge": 1.71, "centre's_neighbours": [{"atoms": "Si2–N5", "group": "NH(Si), which leaves", "length_ang": 1.792, "bond_order": 0.62, "charge": -1.22, "hydrogen_bonds_accepted": 0}, {"atoms": "Si2–N1", "group": "NH₂", "length_ang": 1.793, "bond_order": 0.7, "charge": -1.0, "hydrogen_bonds_accepted": 1, "angle_from_the_leaving_atom": 105}, {"atoms": "Si2–N3", "group": "NH₃", "length_ang": 1.945, "bond_order": 0.47, "charge": -0.75, "hydrogen_bonds_accepted": 0, "angle_from_the_leaving_atom": 92}, {"atoms": "Si2–N4", "group": "NH₃", "length_ang": 1.969, "bond_order": 0.46, "charge": -0.75, "hydrogen_bonds_accepted": 0, "angle_from_the_leaving_atom": 92}, {"atoms": "Si2–O12", "group": "OH(P)", "length_ang": 1.95, "bond_order": 0.37, "charge": -0.9, "hydrogen_bonds_accepted": 0, "angle_from_the_leaving_atom": 164}, {"atoms": "Si2–O14", "group": "O(P)", "length_ang": 1.8, "bond_order": 0.5, "charge": -1.01, "hydrogen_bonds_accepted": 0, "angle_from_the_leaving_atom": 90}], "other_changing_bonds": [{"atoms": "N1–H18", "length_ang": 1.795, "bond_order": 0.14}, {"atoms": "O12–H32", "length_ang": 1.19, "bond_order": 0.43}, {"atoms": "O17–H32", "length_ang": 1.22, "bond_order": 0.4}]}, {"from": "an adduct", "to": "intermediate 4", "point": "saddle 8", "what": "Between the two ends of its descents, Si2–O17 forms, Si2–O14 breaks and H32 moves from O17 to O14.", "unstable_mode_per_cm": "68i", "that_mode_mostly_changes": ["Si2–O14"], "free_energy_at_25_C_kJ_per_mol": {"ωB97M-V": 1.2, "PBE0-D3(BJ)": -7.8, "r²SCAN-D4": -11.7, "LC-ωPBE-D3(BJ)": -10.2, "ωB97M-V in C-PCM": 22.3}, "energy_without_thermal_terms_by_ωB97M-V_kJ_per_mol": -96.8, "centre": "Si2", "centre's_charge": 1.77, "centre's_neighbours": [{"atoms": "Si2–N5", "group": "NH(Si), which leaves", "length_ang": 1.723, "bond_order": 0.75, "charge": -1.21, "hydrogen_bonds_accepted": 0}, {"atoms": "Si2–N1", "group": "NH₃", "length_ang": 1.914, "bond_order": 0.51, "charge": -0.76, "hydrogen_bonds_accepted": 0, "angle_from_the_leaving_atom": 106}, {"atoms": "Si2–N3", "group": "NH₃", "length_ang": 1.912, "bond_order": 0.53, "charge": -0.77, "hydrogen_bonds_accepted": 0, "angle_from_the_leaving_atom": 106}, {"atoms": "Si2–N4", "group": "NH₃", "length_ang": 1.901, "bond_order": 0.53, "charge": -0.78, "hydrogen_bonds_accepted": 0, "angle_from_the_leaving_atom": 100}, {"atoms": "Si2–O12", "group": "O(P)", "length_ang": 1.678, "bond_order": 0.66, "charge": -1.0, "hydrogen_bonds_accepted": 0, "angle_from_the_leaving_atom": 100}, {"atoms": "Si2–O14", "group": "O(P)", "length_ang": 2.805, "bond_order": 0.07, "charge": -1.11, "hydrogen_bonds_accepted": 1, "angle_from_the_leaving_atom": 160}, {"atoms": "Si2–O17", "group": "OH₂", "length_ang": 3.592, "bond_order": 0, "charge": -0.82, "hydrogen_bonds_accepted": 1, "angle_from_the_leaving_atom": 152}]}], "net_reaction": {"about": "That bond's reaction with the neutral reagent, between separate molecules in the continuum with no explicit water, each at 1 mol/L but for water, which is pure. The form of N[Si](N)(N)OP(=O)(O)O that is used has NH₃(Si) and O(P) in place of the named form's NH₂(Si) and OH(P), since none was found that is clearly lower by ωB97M-V. Against eight measured equilibria, ωB97M-V's net reactions are 28 kJ/mol (109%) too favourable for the four in which HF replaces a borate's OH, and 6 (47%) off on average for the rest.", "smiles": "N[Si](N)(N)N[Si](F)(F)F + O=P(O)(O)O >> N[Si](F)(F)F + N[Si](N)(N)OP(=O)(O)O", "free_energy_at_25_C_kJ_per_mol": {"ωB97M-V": -73.4, "PBE0-D3(BJ)": -75.8, "r²SCAN-D4": -78.3, "LC-ωPBE-D3(BJ)": -78.3, "CCSD(T)": -73.6, "ωB97M-V in C-PCM": -64.0}, "energy_without_thermal_terms_by_ωB97M-V_kJ_per_mol": -79.3}, "other_saddles_or_held_points": {"about": "These are the structures' own B3LYP-D4 energies, with no thermal terms, above the reactants' complex. None is on the paths above.", "list": [{"between": ["an adduct", "an adduct"], "is_a_saddle": true, "energy_kJ_per_mol": -29.2, "changing_bonds_ang": ["N–H 1.32", "O–H 1.20"]}, {"between": ["intermediate 2", "an adduct"], "is_a_saddle": true, "energy_kJ_per_mol": -22.9, "changing_bonds_ang": ["N–H 1.48", "O–H 1.33", "O–H 1.10", "O–H 1.12"]}, {"between": ["an adduct", "an adduct"], "is_a_saddle": true, "energy_kJ_per_mol": -17.2, "changing_bonds_ang": ["Si–O 2.72"]}, {"between": ["an adduct", "an adduct"], "is_a_saddle": true, "energy_kJ_per_mol": 15.1, "changing_bonds_ang": ["N–H 1.33", "O–H 1.46", "O–H 1.05", "O–H 1.19"]}, {"between": ["intermediate 3", "an adduct"], "is_a_saddle": true, "energy_kJ_per_mol": 15.7, "changing_bonds_ang": ["N–H 1.36", "O–H 1.52", "O–H 1.17", "O–H 1.04"]}, {"between": ["intermediate 3", "an adduct"], "is_a_saddle": true, "energy_kJ_per_mol": 30.0, "changing_bonds_ang": ["N–H 1.41", "O–H 1.50", "O–H 1.04", "O–H 1.14"]}, {"between": ["the products' complex", "intermediate 2"], "is_a_saddle": true, "energy_kJ_per_mol": 34.2, "changing_bonds_ang": ["Si–N 1.98", "N–H 1.32", "O–H 1.21"]}]}, "starts_in_the_search": 9468, "series": ["Si(NH₂)₃ bound to N, in which what changes is the group that leaves", "Si(NH₂)₃–NHSiF₃ with each etchant"], "structures_ang": {"the separate cluster": ["N 0.958 1.540 -1.154", "Si -0.173 0.371 -0.635", "N -1.023 1.132 0.652", "N -0.908 -0.220 -2.062", "N 0.402 -1.086 0.161", "Si 0.631 -1.305 1.794", "F -0.702 -1.359 2.674", "F 1.518 -0.186 2.509", "F 1.370 -2.691 2.084", "H 1.450 2.126 -0.484", "H 1.519 1.382 -1.987", "H -1.227 2.128 0.588", "H -1.792 0.649 1.112", "H -1.236 0.429 -2.774", "H -1.487 -1.055 -2.037", "H 0.701 -1.854 -0.442"], "the reactants' complex": ["N 1.402 -1.780 -1.510", "Si -0.121 -2.325 -0.653", "N -0.942 -3.607 -1.368", "N 0.467 -2.719 0.903", "N -1.108 -0.927 -0.762", "Si -2.766 -0.794 -0.804", "F -3.522 -1.564 0.369", "F -3.440 -1.367 -2.131", "F -3.212 0.730 -0.703", "O 2.465 2.719 0.049", "P 1.628 1.392 0.282", "O 2.504 0.223 -0.087", "O 1.370 1.434 1.858", "O 0.300 1.445 -0.445", "O -0.212 -0.535 2.637", "O 1.059 4.919 0.413", "O -1.275 3.577 0.000", "H 2.098 -2.531 -1.601", "H 1.212 -1.440 -2.462", "H -1.460 -3.517 -2.240", "H -0.692 -4.574 -1.173", "H -0.008 -3.463 1.416", "H 1.474 -2.789 1.053", "H -0.604 -0.013 -0.649", "H 1.954 3.575 0.210", "H 1.877 -0.976 -0.984", "H 0.768 0.695 2.183", "H -0.024 -0.824 3.543", "H 0.025 -1.307 2.063", "H 1.094 5.231 1.331", "H 0.145 4.550 0.296", "H -1.704 3.812 -0.836", "H -0.754 2.753 -0.196"], "saddle 1": ["N -1.713 -0.519 -1.003", "Si -1.364 0.821 -0.022", "N -1.343 0.699 1.687", "N -3.057 1.638 -0.168", "N -0.431 2.081 -0.768", "Si 1.173 2.524 -0.617", "F 1.317 4.017 -1.173", "F 2.263 1.724 -1.463", "F 1.730 2.583 0.872", "O 3.048 -1.056 0.891", "P 1.627 -0.864 1.326", "O 0.944 -2.307 1.361", "O 1.338 -0.093 2.573", "O 0.815 -0.096 0.126", "O -1.570 -2.084 2.234", "O 3.653 -2.114 -1.501", "O 1.175 -1.278 -2.151", "H -2.646 -0.924 -0.988", "H 3.484 -1.779 -0.578", "H -0.436 0.623 2.162", "H -1.954 1.326 2.210", "H -3.806 1.055 0.228", "H -3.107 2.541 0.320", "H -3.324 1.819 -1.144", "H -1.667 -1.111 2.062", "H 0.983 -0.530 -0.782", "H -0.958 2.685 -1.405", "H -1.014 -1.214 -1.249", "H -2.205 -2.510 1.638", "H 3.745 -3.074 -1.413", "H -0.006 -2.288 1.687", "H 1.208 -0.657 -2.894", "H 2.098 -1.636 -2.057"], "intermediate 1": ["N -1.917 -0.813 -0.067", "Si -1.124 0.521 0.633", "N -0.353 0.393 2.172", "N -2.767 1.208 1.382", "N -0.852 1.974 -0.312", "Si 0.577 2.628 -0.870", "F 0.333 4.157 -1.260", "F 1.217 1.993 -2.185", "F 1.766 2.636 0.190", "O 2.902 -1.003 -0.909", "P 1.967 -0.935 0.254", "O 1.438 -2.408 0.541", "O 2.392 -0.243 1.504", "O 0.595 -0.148 -0.267", "O -0.228 -2.391 2.615", "O 2.460 -1.222 -3.536", "O -0.022 -0.737 -2.649", "H -2.884 -1.040 0.147", "H 2.877 -0.470 -3.983", "H 0.670 0.427 2.193", "H -0.733 0.944 2.940", "H -3.494 1.367 0.675", "H -3.174 0.564 2.071", "H -2.634 2.103 1.866", "H -0.372 -1.405 2.595", "H 0.352 -0.408 -1.255", "H -1.660 2.583 -0.450", "H -1.423 -1.609 -0.457", "H 0.226 -2.565 3.454", "H 2.715 -1.136 -2.579", "H 0.839 -2.478 1.347", "H -0.524 -1.565 -2.683", "H 0.838 -0.923 -3.116"], "saddle 2": ["N -1.992 -0.146 -0.157", "Si -0.843 0.904 0.623", "N -0.450 0.671 2.258", "N -2.270 2.164 1.106", "N -0.017 2.144 -0.318", "Si 1.616 2.256 -0.629", "F 1.988 3.764 -1.004", "F 2.178 1.408 -1.859", "F 2.568 1.869 0.591", "O 2.750 -1.580 -0.207", "P 1.553 -1.441 0.687", "O 0.684 -2.766 0.514", "O 1.780 -1.099 2.121", "O 0.579 -0.292 0.020", "O 2.414 -2.068 -2.790", "O -1.809 -2.509 1.355", "O 0.190 -0.842 -2.316", "H -2.939 0.198 -0.308", "H -1.995 -1.643 0.895", "H 0.361 0.119 2.537", "H -0.814 1.259 3.001", "H -2.751 2.564 0.293", "H -2.995 1.719 1.679", "H -1.918 2.958 1.652", "H 2.322 -3.020 -2.950", "H 0.406 -0.532 -1.133", "H -0.547 2.984 -0.554", "H -1.701 -0.658 -0.988", "H 2.629 -1.975 -1.818", "H -1.861 -2.308 2.302", "H -0.245 -2.712 0.899", "H 0.110 -0.048 -2.870", "H 1.019 -1.342 -2.631"], "intermediate 2": ["N -1.421 -0.485 -0.497", "Si -0.657 0.705 0.519", "N -0.671 0.517 2.256", "N -2.387 1.689 0.604", "N 0.082 2.112 -0.229", "Si 1.699 2.219 -0.631", "F 1.959 3.697 -1.202", "F 2.247 1.278 -1.798", "F 2.766 2.089 0.552", "O 2.630 -1.710 -0.548", "P 1.743 -1.374 0.700", "O 0.693 -2.561 0.747", "O 2.571 -1.262 1.926", "O 0.957 -0.080 0.355", "O 1.551 -1.740 -2.891", "O -1.097 -2.226 2.621", "O -0.583 -0.090 -3.122", "H -2.435 -0.577 -0.480", "H -0.793 -2.479 3.506", "H 0.242 0.531 2.708", "H -1.315 1.078 2.811", "H -2.752 1.919 -0.326", "H -3.120 1.149 1.076", "H -2.312 2.577 1.114", "H 1.213 -2.621 -3.113", "H -0.936 -0.141 -2.188", "H -0.468 2.954 -0.399", "H -1.008 -1.417 -0.480", "H 2.164 -1.718 -1.458", "H -1.045 -1.226 2.598", "H 0.024 -2.517 1.508", "H -0.314 0.834 -3.241", "H 0.775 -1.125 -2.997"], "saddle 3": ["N -0.085 -0.825 2.643", "Si -0.759 -0.838 0.770", "N -1.495 -2.351 1.095", "N -1.486 0.723 1.052", "N -1.267 -0.871 -1.080", "Si -0.351 -1.845 -2.122", "F 0.810 -1.042 -2.852", "F 0.329 -3.143 -1.507", "F -1.273 -2.398 -3.304", "O 2.171 0.792 1.664", "P 2.330 -0.319 0.515", "O 2.851 0.325 -0.746", "O 3.118 -1.449 1.096", "O 0.837 -0.794 0.211", "O 0.522 2.710 0.880", "O 1.367 2.214 -1.778", "O -1.021 1.440 -2.124", "H -0.832 -0.769 3.342", "H 0.451 -1.672 2.856", "H -1.558 -2.767 2.020", "H -2.088 -2.834 0.428", "H -1.796 0.932 2.001", "H -2.220 1.017 0.408", "H -2.272 -1.044 -1.197", "H -0.240 2.068 0.878", "H 0.552 -0.039 2.809", "H -1.137 0.434 -1.618", "H 1.971 1.479 -1.438", "H 1.628 1.593 1.385", "H 1.808 2.628 -2.534", "H -1.600 2.085 -1.684", "H 0.778 2.792 -0.060", "H -0.042 1.766 -2.009"], "intermediate 3": ["N -0.063 -0.818 2.669", "Si -0.753 -0.837 0.858", "N -1.460 -2.367 1.105", "N -1.513 0.707 1.069", "N -1.355 -0.894 -1.094", "Si -0.321 -1.816 -2.133", "F 0.775 -0.908 -2.813", "F 0.370 -3.064 -1.457", "F -1.195 -2.420 -3.315", "O 2.168 0.777 1.644", "P 2.306 -0.362 0.522", "O 2.894 0.216 -0.737", "O 2.985 -1.531 1.155", "O 0.780 -0.741 0.178", "O 0.553 2.687 0.792", "O 1.477 2.222 -1.788", "O -1.139 1.619 -2.259", "H -0.801 -0.761 3.379", "H 0.481 -1.661 2.883", "H -1.450 -2.843 2.003", "H -2.075 -2.836 0.447", "H -1.809 0.954 2.013", "H -2.246 0.987 0.420", "H -2.338 -1.189 -1.170", "H -0.226 2.075 0.825", "H 0.575 -0.027 2.824", "H -1.333 0.101 -1.458", "H 2.056 1.475 -1.464", "H 1.643 1.584 1.344", "H 2.033 2.787 -2.345", "H -1.649 2.309 -1.809", "H 0.823 2.698 -0.154", "H -0.192 1.876 -2.134"], "saddle 4": ["N -0.286 -0.576 2.517", "Si -0.803 -0.372 0.731", "N -1.598 -1.856 0.523", "N -1.592 1.149 0.889", "N -1.361 -0.024 -1.666", "Si -0.924 -1.283 -2.713", "F -2.034 -2.417 -2.693", "F -0.771 -0.836 -4.234", "F 0.462 -1.957 -2.350", "O 2.098 1.493 1.153", "P 2.201 0.240 0.168", "O 2.575 0.675 -1.222", "O 3.071 -0.784 0.835", "O 0.706 -0.319 0.095", "O 0.294 3.188 0.209", "O 1.816 -2.467 2.522", "O 0.566 2.069 -2.320", "H -1.067 -0.772 3.153", "H 0.409 -1.355 2.615", "H -1.660 -2.508 1.303", "H -2.392 -1.967 -0.101", "H -1.914 1.386 1.829", "H -2.325 1.395 0.226", "H -2.356 0.216 -1.731", "H -0.430 2.571 0.484", "H 0.185 0.262 2.880", "H -0.810 0.834 -1.851", "H 1.607 -3.282 2.042", "H 1.489 2.219 0.809", "H 2.332 -1.910 1.879", "H 1.373 1.564 -2.026", "H 0.380 3.007 -0.755", "H 0.761 2.413 -3.203"], "the products' complex": ["N 1.180 -0.113 -2.522", "Si 0.398 0.813 -1.118", "N 0.622 2.485 -1.081", "N 1.891 0.502 0.022", "N -0.580 -1.100 2.652", "Si -0.083 -2.397 1.755", "F 0.253 -3.579 2.781", "F -1.129 -3.038 0.738", "F 1.262 -2.257 0.896", "O -2.353 -1.367 -1.644", "P -1.928 -0.090 -0.985", "O -0.519 -0.272 -0.160", "O -2.938 0.607 -0.122", "O -1.170 0.897 -1.993", "O -0.128 -2.616 -2.585", "O 1.048 1.872 2.402", "O -1.689 1.741 2.014", "H 0.779 -1.085 -2.593", "H 0.966 0.344 -3.416", "H -0.631 -1.162 3.667", "H 1.387 2.962 -0.615", "H 1.693 0.946 0.946", "H 2.061 -0.493 0.200", "H 2.772 0.904 -0.318", "H -1.005 -2.259 -2.290", "H 0.071 1.881 2.274", "H -0.898 -0.206 2.280", "H 2.201 -0.207 -2.476", "H -0.272 -2.938 -3.488", "H -0.036 3.121 -1.521", "H 1.315 2.801 2.342", "H -2.201 1.371 1.251", "H -2.338 1.932 2.706"], "saddle 5": ["N 1.154 -2.607 1.250", "Si 0.259 -1.677 0.159", "N 1.226 -0.162 -0.277", "N -1.436 -1.392 0.093", "N 0.486 -2.549 -1.360", "Si -0.339 -2.414 -2.797", "F 0.391 -3.209 -3.966", "F -1.835 -2.971 -2.757", "F -0.517 -0.912 -3.304", "O -1.330 1.834 2.004", "P -0.011 1.075 2.461", "O -0.110 -0.399 2.155", "O -0.010 1.329 4.043", "O 1.225 1.743 1.919", "O 0.196 2.060 -1.823", "O 1.234 3.692 0.066", "O -2.055 1.323 -0.462", "H 1.382 -3.575 1.040", "H 1.172 -2.395 2.241", "H 0.762 0.464 -0.965", "H 1.468 0.452 0.523", "H -1.998 -2.121 -0.347", "H -1.866 -1.122 0.975", "H 1.324 -3.132 -1.403", "H 1.202 3.021 0.799", "H 2.109 -0.450 -0.713", "H -0.742 0.900 4.518", "H 0.590 2.756 -1.234", "H -1.331 1.658 -1.043", "H 0.287 2.377 -2.733", "H 0.631 4.398 0.342", "H -1.908 0.346 -0.446", "H -1.610 1.659 1.042"], "intermediate 4": ["N 2.399 0.847 -0.649", "Si 0.626 0.027 -0.610", "N -1.080 -0.913 -0.496", "N 1.382 -1.530 -1.544", "N 0.199 0.746 -2.220", "Si -0.569 2.210 -2.359", "F -2.045 2.357 -1.752", "F -0.808 2.507 -3.924", "F 0.205 3.528 -1.876", "O -1.995 0.912 1.559", "P -0.777 1.812 1.452", "O -0.063 1.506 0.069", "O -0.999 3.280 1.611", "O 0.321 1.339 2.535", "O -0.342 -2.804 1.774", "O -2.044 -1.224 3.167", "O 1.093 -0.621 0.924", "H 2.697 1.124 -1.589", "H 2.390 1.704 -0.087", "H -1.577 -0.939 -1.390", "H -1.672 -0.392 0.176", "H 1.765 -2.216 -0.886", "H 0.693 -2.029 -2.118", "H 2.147 -1.287 -2.184", "H -0.989 -2.315 2.349", "H -2.966 -1.519 3.198", "H 0.425 0.267 -3.090", "H 3.132 0.250 -0.253", "H 0.121 -3.418 2.363", "H -1.023 -1.873 -0.142", "H -2.047 -0.412 2.588", "H 0.755 0.517 2.170", "H 0.647 -1.442 1.234"], "saddle 6": ["N 1.949 -0.104 -0.750", "Si 0.791 0.855 0.119", "N 0.887 2.479 -0.820", "N 1.264 1.458 1.619", "N -0.802 0.375 -0.331", "Si -2.212 1.102 -0.826", "F -2.027 2.671 -1.027", "F -2.787 0.539 -2.201", "F -3.428 0.936 0.191", "O 0.521 -1.110 1.586", "P 0.868 -2.565 1.350", "O -0.268 -3.530 1.208", "O 1.751 -3.126 2.576", "O 1.834 -2.619 0.090", "O 0.146 1.864 -3.492", "O -1.753 -0.477 2.966", "O -2.258 -2.195 -0.129", "H 1.778 -0.160 -1.757", "H 2.920 0.186 -0.611", "H 1.840 2.859 -0.796", "H 0.276 3.220 -0.455", "H 1.241 0.891 2.459", "H 1.368 2.453 1.800", "H -1.001 -0.616 -0.125", "H 1.946 -1.671 -0.294", "H 0.641 2.346 -1.826", "H 2.523 -2.573 2.787", "H -0.641 2.308 -3.845", "H -0.034 0.918 -3.605", "H -2.478 -0.654 2.350", "H -0.939 -0.719 2.460", "H -2.326 -2.588 -1.011", "H -1.590 -2.752 0.343"], "saddle 7": ["N 2.091 0.323 0.736", "Si 0.531 0.338 -0.147", "N 1.309 -0.602 -1.662", "N -0.265 1.144 1.464", "N 0.513 1.900 -1.025", "Si -0.722 2.470 -1.971", "F -0.319 3.869 -2.638", "F -1.156 1.559 -3.217", "F -2.106 2.774 -1.229", "O -2.368 -1.342 1.148", "P -1.433 -1.416 -0.023", "O 0.112 -1.454 0.498", "O -1.700 -2.473 -1.053", "O -1.146 -0.002 -0.706", "O -0.891 -1.531 -3.509", "O -1.042 -0.967 3.529", "O 1.390 -1.654 2.483", "H 1.852 -0.842 2.080", "H 2.907 0.007 0.211", "H 0.606 -0.861 -2.374", "H 2.005 -0.020 -2.135", "H -1.191 1.525 1.256", "H -0.388 0.508 2.264", "H 0.299 1.931 1.797", "H -1.249 -1.910 -2.669", "H -1.624 -1.150 2.749", "H 1.357 2.470 -0.985", "H 2.350 1.214 1.163", "H -1.281 -0.645 -3.560", "H 1.776 -1.472 -1.392", "H -1.619 -0.627 4.228", "H 0.642 -1.740 1.523", "H 0.761 -1.325 3.166"], "saddle 8": ["N 2.108 1.248 -0.510", "Si 0.417 0.440 -0.897", "N -1.003 -0.712 -0.338", "N 1.405 -1.166 -1.135", "N 0.077 0.833 -2.540", "Si -0.785 2.174 -3.050", "F -2.276 2.261 -2.501", "F -0.901 2.162 -4.637", "F -0.128 3.574 -2.671", "O -1.809 1.089 1.789", "P -0.440 1.712 1.515", "O -0.320 1.742 -0.138", "O -0.278 3.130 1.991", "O 0.708 0.757 1.875", "O -0.673 -2.870 1.588", "O -1.936 -1.142 3.230", "O 1.832 -1.701 1.617", "H 2.066 2.245 -0.751", "H 2.233 1.206 0.514", "H -1.523 -1.044 -1.160", "H -1.666 -0.183 0.256", "H 1.725 -1.512 -0.195", "H 0.855 -1.926 -1.555", "H 2.240 -1.064 -1.725", "H -1.201 -2.336 2.240", "H -2.876 -1.296 3.405", "H 0.425 0.219 -3.279", "H 2.952 0.869 -0.952", "H -1.069 -3.753 1.570", "H -0.765 -1.558 0.217", "H -1.901 -0.290 2.702", "H 1.455 -0.814 1.836", "H 1.053 -2.295 1.693"]}, "run_times": ["search by a learned potential (OrbMol-v2) plus a model of solvation (33 atoms): 906 s on 32 vCPUs (Intel Xeon).", "convergence of saddles, with the descents to their ends, by B3LYP-D4 in C-PCM water, in PySCF, 16 runs (33 atoms): 675 to 2,519 s each on 16 vCPUs (AMD EPYC, Intel Xeon).", "relaxation of the lowest candidates by B3LYP-D4 in C-PCM water, in PySCF, 7 runs (33 atoms): 94 to 1,395 s each on 16 vCPUs (AMD EPYC).", "vibrations by B3LYP-D4 in C-PCM water, in PySCF, 14 runs (33 atoms): 1,070 to 2,650 s each on 32 vCPUs (AMD EPYC, Intel Xeon).", "def2-TZVPD single points in PySCF, in four functionals in SMD water, and in ωB97M-V also in C-PCM and a vacuum, 21 runs (33 atoms): 953 to 1,748 s each on 8 vCPUs (AMD EPYC, Intel Xeon).", "search by a learned potential (OrbMol-v2) plus a model of solvation, 6 runs (16 to 17 atoms): 94 to 428 s each on 16 vCPUs (AMD EPYC, Intel Xeon).", "relaxation of the lowest candidates by B3LYP-D4 in C-PCM water, in PySCF, 2 runs (16 to 17 atoms): 146 to 192 s each on 8 vCPUs (Intel Xeon).", "vibrations by B3LYP-D4 in C-PCM water, in PySCF, 4 runs (16 to 17 atoms): 212 to 262 s each on 16 vCPUs (AMD EPYC).", "relaxation of the lowest candidates by B3LYP-D4 in C-PCM water, in PySCF, 4 runs (7 to 17 atoms): 25 to 276 s each on 4 vCPUs (AMD EPYC, Intel Xeon).", "def2-TZVPD single points in PySCF, in four functionals in SMD water, and in ωB97M-V also in C-PCM and a vacuum, 6 runs (7 to 17 atoms): 58 to 313 s each on 4 vCPUs (AMD EPYC, Intel Xeon).", "search by a learned potential (OrbMol-v2) plus a model of solvation, 2 runs (7 to 8 atoms): 131 to 161 s each on 4 vCPUs (AMD EPYC).", "vibrations by B3LYP-D4 in C-PCM water, in PySCF, 2 runs (7 to 8 atoms): 51 to 79 s each on 4 vCPUs (AMD EPYC)."]}